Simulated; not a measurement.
{"material": "amorphous Hf₀.₉Ta₀.₁O₁.₄₉N₀.₃₇ on GaN", "family": "amorphous insulators on GaN and silicon carbide", "design": {"channel": "GaN", "host": "Hf", "guest": "Ta", "share": 0.1, "nitrogen": 0.2}, "what": "one periodic stack of amorphous Hf₀.₉Ta₀.₁O₁.₄₉N₀.₃₇ and GaN(0001), with two interfaces", "formula": "Ga120Hf34Ta4H18N136O63", "method": "Quenched from the melt with the learned potential PET-MAD, and partly relaxed in r²SCAN with the channel's inner planes held. The barriers use this stack's line-up, HSE06 edges for the channel, and dielectric-dependent PBE0 edges for the vibrating glass. The channel is two mirrored halves, whose backs are capped with hydrogen and face each other across a gap.", "check_against_measurements": {"summary": "Barriers for holes were compared with 18 photoemission values from three groups, mostly of simple oxides on GaN. A change of insulator within one group's values was 0.63 eV off, against 1.03 eV for predicting no change, but among the metal oxides alone it was hardly better than predicting no change. Barriers for electrons failed the same check (1.6 eV off, no better than no change), and oxynitrides, the interface's own dipole and the other properties are unchecked.", "properties": {"barrier for holes": {"bar": "missed, with an error in a change of 0.63 eV, where 0.5 was allowed and predicting no change gives 1.03", "least_change_taken_as_resolved": "0.65 eV"}}, "failed": {"barrier for electrons": "an error in a change of 1.63 eV, against a bar of 0.50 and 1.60 for predicting no change"}}, "known_limit": "Against 12 measured cases on GaN and SiC, ten of this method's conduction edges were within about 0.8 eV, as often high as low. MgO's was about 3 eV too low, and that of an oxide of Al and Ti 1.5 eV too high. So a change in the barrier for electrons between insulators was no better than predicting none.", "caveats": ["By our own rule, a cell is partly crystallised if its cations' strongest Bragg peak is over half a perfect crystal's. Glassy ones have 0.15 to 0.4 of it, and some lie between.", "The hybrid's gaps of these glasses can miss those of real films by about 2 eV either way. Silica's is 9.9 eV against a measured 8.9 (Afanas'ev and Stesmans, 2000), and MgO's barriers on GaN are 2.3 eV for holes and 0.1 for electrons, against a measured 1.2 and 2.8 (Supardan and colleagues, 2019)."], "against_photoemission": "This very pair wasn't compared. In the check's HfO₂ on GaN, the barrier for holes is 0.31 eV above the median of 2 series of measurements (whose values span 1.3 eV). Nitrogen moves the valence edge, and this design may miss by another amount.", "quench_ps": 13.8, "partly_crystallised": false, "strongest_bragg_peak_of_the_cations": 0.44, "barriers_ev": {"electrons": 0.955, "holes": 0.47}, "r2scan_gap_at_one_k_point_ev": 2.428, "largest_force_left_ev_angstrom": 0.099, "structure_from_learned_potential": {"lattice_angstrom": [[9.567, 5.524, 0.0], [-9.567, 5.524, 0.0], [0.0, 0.0, 44.541]], "sites_fractional": [["Ga", 0.0012, 0.5003, 0.6298], ["Ga", 0.1655, 0.8334, 0.63], ["Ga", 0.9963, 0.0003, 0.6267], ["Ga", 0.1677, 0.3346, 0.6295], ["Ga", 0.3335, 0.6715, 0.6325], ["Ga", 0.3304, 0.1672, 0.6295], ["Ga", 0.4998, 0.5023, 0.6324], ["Ga", 0.6648, 0.829, 0.6279], ["Ga", 0.5069, 0.007, 0.6312], ["Ga", 0.6652, 0.3339, 0.6324], ["Ga", 0.8324, 0.6649, 0.6294], ["Ga", 0.8354, 0.1696, 0.6276], ["N", 0.1666, 0.6674, 0.6157], ["N", 0.3347, 0.0009, 0.6166], ["N", 0.1653, 0.1684, 0.6143], ["N", 0.3344, 0.5037, 0.6168], ["N", 0.4994, 0.8352, 0.6158], ["N", 0.499, 0.3356, 0.6171], ["N", 0.6656, 0.6627, 0.6152], ["N", 0.8291, 0.9991, 0.6141], ["N", 0.6688, 0.1721, 0.6151], ["N", 0.8323, 0.4979, 0.6162], ["N", 0.999, 0.8328, 0.6156], ["N", 0.0031, 0.3358, 0.6152], ["Ga", 0.1671, 0.6665, 0.572], ["Ga", 0.3338, 0.0001, 0.5722], ["Ga", 0.1671, 0.1676, 0.571], ["Ga", 0.334, 0.501, 0.5725], ["Ga", 0.4991, 0.8334, 0.572], ["Ga", 0.5006, 0.3344, 0.5725], ["Ga", 0.6661, 0.6655, 0.5715], ["Ga", 0.8324, 0.9998, 0.5707], ["Ga", 0.6663, 0.1675, 0.5716], ["Ga", 0.8328, 0.4989, 0.5721], ["Ga", 0.0001, 0.8327, 0.5714], ["Ga", 0.0009, 0.334, 0.5713], ["N", 0.0, 0.5, 0.5572], ["N", 0.1667, 0.8333, 0.5572], ["N", 0.0, 0.0, 0.5572], ["N", 0.1667, 0.3333, 0.5572], ["N", 0.3333, 0.6667, 0.5572], ["N", 0.3333, 0.1667, 0.5572], ["N", 0.5, 0.5, 0.5572], ["N", 0.6667, 0.8333, 0.5572], ["N", 0.5, 0.0, 0.5572], ["N", 0.6667, 0.3333, 0.5572], ["N", 0.8333, 0.6667, 0.5572], ["N", 0.8333, 0.1667, 0.5572], ["Ga", 0.0, 0.5, 0.5133], ["Ga", 0.1667, 0.8333, 0.5133], ["Ga", 0.0, 0.0, 0.5133], ["Ga", 0.1667, 0.3333, 0.5133], ["Ga", 0.3333, 0.6667, 0.5133], ["Ga", 0.3333, 0.1667, 0.5133], ["Ga", 0.5, 0.5, 0.5133], ["Ga", 0.6667, 0.8333, 0.5133], ["Ga", 0.5, 0.0, 0.5133], ["Ga", 0.6667, 0.3333, 0.5133], ["Ga", 0.8333, 0.6667, 0.5133], ["Ga", 0.8333, 0.1667, 0.5133], ["N", 0.1667, 0.6667, 0.4989], ["N", 0.3333, 1.0, 0.4989], ["N", 0.1667, 0.1667, 0.4989], ["N", 0.3333, 0.5, 0.4989], ["N", 0.5, 0.8333, 0.4989], ["N", 0.5, 0.3333, 0.4989], ["N", 0.6667, 0.6667, 0.4989], ["N", 0.8333, 1.0, 0.4989], ["N", 0.6667, 0.1667, 0.4989], ["N", 0.8333, 0.5, 0.4989], ["N", 0.0, 0.8333, 0.4989], ["N", 1.0, 0.3333, 0.4989], ["Ga", 0.1667, 0.6667, 0.455], ["Ga", 0.3333, 1.0, 0.455], ["Ga", 0.1667, 0.1667, 0.455], ["Ga", 0.3333, 0.5, 0.455], ["Ga", 0.5, 0.8333, 0.455], ["Ga", 0.5, 0.3333, 0.455], ["Ga", 0.6667, 0.6667, 0.455], ["Ga", 0.8333, 1.0, 0.455], ["Ga", 0.6667, 0.1667, 0.455], ["Ga", 0.8333, 0.5, 0.455], ["Ga", 0.0, 0.8333, 0.455], ["Ga", 1.0, 0.3333, 0.455], ["N", 0.0, 0.5, 0.4406], ["N", 0.1667, 0.8333, 0.4406], ["N", 0.0, 0.0, 0.4406], ["N", 0.1667, 0.3333, 0.4406], ["N", 0.3333, 0.6667, 0.4406], ["N", 0.3333, 0.1667, 0.4406], ["N", 0.5, 0.5, 0.4406], ["N", 0.6667, 0.8333, 0.4406], ["N", 0.5, 0.0, 0.4406], ["N", 0.6667, 0.3333, 0.4406], ["N", 0.8333, 0.6667, 0.4406], ["N", 0.8333, 0.1667, 0.4406], ["Ga", 0.0, 0.5, 0.3967], ["Ga", 0.1667, 0.8333, 0.3967], ["Ga", 0.0, 0.0, 0.3967], ["Ga", 0.1667, 0.3333, 0.3967], ["Ga", 0.3333, 0.6667, 0.3967], ["Ga", 0.3333, 0.1667, 0.3967], ["Ga", 0.5, 0.5, 0.3967], ["Ga", 0.6667, 0.8333, 0.3967], ["Ga", 0.5, 0.0, 0.3967], ["Ga", 0.6667, 0.3333, 0.3967], ["Ga", 0.8333, 0.6667, 0.3967], ["Ga", 0.8333, 0.1667, 0.3967], ["N", 0.1667, 0.6667, 0.3823], ["N", 0.3333, 1.0, 0.3823], ["N", 0.1667, 0.1667, 0.3823], ["N", 0.3333, 0.5, 0.3823], ["N", 0.5, 0.8333, 0.3823], ["N", 0.5, 0.3333, 0.3823], ["N", 0.6667, 0.6667, 0.3823], ["N", 0.8333, 1.0, 0.3823], ["N", 0.6667, 0.1667, 0.3823], ["N", 0.8333, 0.5, 0.3823], ["N", 0.0, 0.8333, 0.3823], ["N", 1.0, 0.3333, 0.3823], ["H", 0.3333, 1.0, 0.3594], ["H", 0.1667, 0.1667, 0.3594], ["H", 0.3333, 0.5, 0.3594], ["H", 0.5, 0.8333, 0.3594], ["H", 0.6667, 0.6667, 0.3594], ["H", 0.6667, 0.1667, 0.3594], ["H", 0.8333, 0.5, 0.3594], ["H", 0.0, 0.8333, 0.3594], ["H", 1.0, 0.3333, 0.3594], ["Ga", 0.9923, 0.4933, 0.0003], ["Ga", 0.1636, 0.8262, 0.0025], ["Ga", 0.9949, 0.9953, 0.0001], ["Ga", 0.16, 0.3257, 0.0011], ["Ga", 0.3284, 0.6611, 1.0], ["Ga", 0.3207, 0.1526, 0.001], ["Ga", 0.4912, 0.4908, 0.0003], ["Ga", 0.6625, 0.8273, 0.9989], ["Ga", 0.4954, 0.9908, 0.9986], ["Ga", 0.6566, 0.3245, 0.9938], ["Ga", 0.8313, 0.6608, 0.0006], ["Ga", 0.8275, 0.1574, 0.0005], ["N", 0.1618, 0.6591, 0.0152], ["N", 0.3322, 0.9917, 0.015], ["N", 0.1598, 0.16, 0.0151], ["N", 0.3259, 0.4945, 0.0145], ["N", 0.4967, 0.8276, 0.0137], ["N", 0.492, 0.3225, 0.013], ["N", 0.6614, 0.6605, 0.0141], ["N", 0.8278, 0.9922, 0.0145], ["N", 0.6609, 0.1609, 0.0119], ["N", 0.822, 0.4886, 0.0132], ["N", 0.9976, 0.8301, 0.0146], ["N", 0.993, 0.3253, 0.0146], ["Ga", 0.1661, 0.6654, 0.0587], ["Ga", 0.334, 0.9992, 0.0587], ["Ga", 0.166, 0.1659, 0.0587], ["Ga", 0.3326, 0.4997, 0.0584], ["Ga", 0.4998, 0.833, 0.0579], ["Ga", 0.5001, 0.3321, 0.0573], ["Ga", 0.6659, 0.6662, 0.058], ["Ga", 0.8327, 0.9988, 0.0583], ["Ga", 0.6659, 0.1667, 0.0571], ["Ga", 0.8308, 0.4975, 0.0574], ["Ga", 0.9993, 0.833, 0.0585], ["Ga", 0.9992, 0.3325, 0.0584], ["N", 0.0, 0.5, 0.0727], ["N", 0.1667, 0.8333, 0.0727], ["N", 0.0, 0.0, 0.0727], ["N", 0.1667, 0.3333, 0.0727], ["N", 0.3333, 0.6667, 0.0727], ["N", 0.3333, 0.1667, 0.0727], ["N", 0.5, 0.5, 0.0727], ["N", 0.6667, 0.8333, 0.0727], ["N", 0.5, 0.0, 0.0727], ["N", 0.6667, 0.3333, 0.0727], ["N", 0.8333, 0.6667, 0.0727], ["N", 0.8333, 0.1667, 0.0727], ["Ga", 0.0, 0.5, 0.1166], ["Ga", 0.1667, 0.8333, 0.1166], ["Ga", 0.0, 0.0, 0.1166], ["Ga", 0.1667, 0.3333, 0.1166], ["Ga", 0.3333, 0.6667, 0.1166], ["Ga", 0.3333, 0.1667, 0.1166], ["Ga", 0.5, 0.5, 0.1166], ["Ga", 0.6667, 0.8333, 0.1166], ["Ga", 0.5, 0.0, 0.1166], ["Ga", 0.6667, 0.3333, 0.1166], ["Ga", 0.8333, 0.6667, 0.1166], ["Ga", 0.8333, 0.1667, 0.1166], ["N", 0.1667, 0.6667, 0.131], ["N", 0.3333, 1.0, 0.131], ["N", 0.1667, 0.1667, 0.131], ["N", 0.3333, 0.5, 0.131], ["N", 0.5, 0.8333, 0.131], ["N", 0.5, 0.3333, 0.131], ["N", 0.6667, 0.6667, 0.131], ["N", 0.8333, 1.0, 0.131], ["N", 0.6667, 0.1667, 0.131], ["N", 0.8333, 0.5, 0.131], ["N", 0.0, 0.8333, 0.131], ["N", 1.0, 0.3333, 0.131], ["Ga", 0.1667, 0.6667, 0.1749], ["Ga", 0.3333, 1.0, 0.1749], ["Ga", 0.1667, 0.1667, 0.1749], ["Ga", 0.3333, 0.5, 0.1749], ["Ga", 0.5, 0.8333, 0.1749], ["Ga", 0.5, 0.3333, 0.1749], ["Ga", 0.6667, 0.6667, 0.1749], ["Ga", 0.8333, 1.0, 0.1749], ["Ga", 0.6667, 0.1667, 0.1749], ["Ga", 0.8333, 0.5, 0.1749], ["Ga", 0.0, 0.8333, 0.1749], ["Ga", 1.0, 0.3333, 0.1749], ["N", 0.0, 0.5, 0.1893], ["N", 0.1667, 0.8333, 0.1893], ["N", 0.0, 0.0, 0.1893], ["N", 0.1667, 0.3333, 0.1893], ["N", 0.3333, 0.6667, 0.1893], ["N", 0.3333, 0.1667, 0.1893], ["N", 0.5, 0.5, 0.1893], ["N", 0.6667, 0.8333, 0.1893], ["N", 0.5, 0.0, 0.1893], ["N", 0.6667, 0.3333, 0.1893], ["N", 0.8333, 0.6667, 0.1893], ["N", 0.8333, 0.1667, 0.1893], ["Ga", 0.0, 0.5, 0.2332], ["Ga", 0.1667, 0.8333, 0.2332], ["Ga", 0.0, 0.0, 0.2332], ["Ga", 0.1667, 0.3333, 0.2332], ["Ga", 0.3333, 0.6667, 0.2332], ["Ga", 0.3333, 0.1667, 0.2332], ["Ga", 0.5, 0.5, 0.2332], ["Ga", 0.6667, 0.8333, 0.2332], ["Ga", 0.5, 0.0, 0.2332], ["Ga", 0.6667, 0.3333, 0.2332], ["Ga", 0.8333, 0.6667, 0.2332], ["Ga", 0.8333, 0.1667, 0.2332], ["N", 0.1667, 0.6667, 0.2476], ["N", 0.3333, 1.0, 0.2476], ["N", 0.1667, 0.1667, 0.2476], ["N", 0.3333, 0.5, 0.2476], ["N", 0.5, 0.8333, 0.2476], ["N", 0.5, 0.3333, 0.2476], ["N", 0.6667, 0.6667, 0.2476], ["N", 0.8333, 1.0, 0.2476], ["N", 0.6667, 0.1667, 0.2476], ["N", 0.8333, 0.5, 0.2476], ["N", 0.0, 0.8333, 0.2476], ["N", 1.0, 0.3333, 0.2476], ["H", 0.3333, 1.0, 0.2705], ["H", 0.1667, 0.1667, 0.2705], ["H", 0.3333, 0.5, 0.2705], ["H", 0.5, 0.8333, 0.2705], ["H", 0.6667, 0.6667, 0.2705], ["H", 0.6667, 0.1667, 0.2705], ["H", 0.8333, 0.5, 0.2705], ["H", 0.0, 0.8333, 0.2705], ["H", 1.0, 0.3333, 0.2705], ["O", 0.8443, 0.1732, 0.6693], ["Hf", 0.4975, 0.5177, 0.7658], ["O", 0.6249, 0.5086, 0.7336], ["O", 0.1723, 0.3352, 0.6727], ["O", 0.2841, 0.0188, 0.8413], ["N", 0.2211, 0.7392, 0.8183], ["O", 0.0015, 0.1753, 0.7184], ["Hf", 0.4339, 0.1176, 0.9361], ["N", 0.7198, 0.7057, 0.8507], ["Hf", 0.3442, 0.8559, 0.6957], ["N", 0.881, 0.7107, 0.7286], ["N", 0.661, 0.83, 0.9551], ["Hf", 0.8278, 0.9833, 0.9305], ["O", 0.6643, 0.2987, 0.7508], ["N", 0.0009, 0.4877, 0.9585], ["N", 0.2437, 0.9883, 0.9015], ["O", 0.8186, 0.4146, 0.7986], ["Hf", 0.4887, 0.8199, 0.9279], ["O", 0.283, 0.2806, 0.7288], ["Hf", 0.698, 0.3551, 0.9094], ["Ta", 0.139, 0.1418, 0.6921], ["O", 0.1157, 0.3611, 0.843], ["O", 0.2976, 0.3967, 0.7849], ["Hf", 0.4298, 0.7605, 0.819], ["O", 0.532, 0.6743, 0.9068], ["Hf", 0.5419, 0.5719, 0.8708], ["O", 0.1491, 0.8032, 0.9603], ["O", 0.1488, 0.4421, 0.725], ["Ta", 0.6569, 0.3831, 0.8257], ["O", 0.8589, 0.3325, 0.9052], ["N", 0.6128, 0.1895, 0.8234], ["Hf", 0.1494, 0.6498, 0.9347], ["O", 0.7415, 0.8575, 0.7242], ["O", 0.1064, 0.9964, 0.721], ["O", 0.9325, 0.0026, 0.8405], ["O", 0.5637, 0.0126, 0.7783], ["O", 0.5196, 0.8919, 0.7203], ["O", 0.8842, 0.7916, 0.7873], ["O", 0.5034, 0.5296, 0.6747], ["O", 0.4781, 0.9728, 0.9545], ["Ta", 0.2095, 0.7448, 0.7729], ["Hf", 0.7382, 0.2089, 0.779], ["Hf", 0.996, 0.6619, 0.6992], ["O", 0.8349, 0.1761, 0.8517], ["O", 0.6484, 0.3251, 0.6738], ["O", 0.8422, 0.1412, 0.9579], ["Hf", 0.8622, 0.6925, 0.8769], ["N", 0.3113, 0.7435, 0.8972], ["Hf", 0.2175, 0.8288, 0.8668], ["O", 0.6803, 0.5396, 0.9026], ["O", 0.1944, 0.1907, 0.8542], ["O", 0.1807, 0.7422, 0.727], ["O", 0.1644, 0.4679, 0.9158], ["O", 0.3975, 0.1977, 0.7881], ["Hf", 0.1092, 0.2815, 0.7565], ["Hf", 0.9211, 0.9062, 0.7512], ["O", 0.7512, 0.1658, 0.7207], ["O", 0.3768, 0.263, 0.9158], ["Hf", 0.6314, 0.0616, 0.8624], ["Hf", 0.2964, 0.3708, 0.8301], ["O", 0.9957, 0.4926, 0.6719], ["Hf", 0.694, 0.9896, 0.6915], ["O", 0.3292, 0.6823, 0.9575], ["O", 0.9005, 0.4717, 0.7234], ["O", 0.8827, 0.8459, 0.9086], ["N", 0.5456, 0.1756, 0.8891], ["O", 0.9945, 0.021, 0.6677], ["N", 0.4804, 0.4975, 0.9582], ["Hf", 0.278, 0.1131, 0.7511], ["O", 0.6593, 0.9722, 0.9019], ["Hf", 0.6931, 0.6699, 0.7009], ["O", 0.9842, 0.9873, 0.9576], ["Ta", 0.9974, 0.1705, 0.86], ["O", 0.33, 0.427, 0.8853], ["N", 0.3315, 0.6805, 0.6754], ["O", 0.0926, 0.0969, 0.7704], ["O", 0.2712, 0.0836, 0.9616], ["N", 0.3754, 0.7343, 0.7735], ["O", 0.9811, 0.1529, 0.9025], ["Hf", 0.5852, 0.8506, 0.758], ["O", 0.6346, 0.9064, 0.8308], ["O", 0.483, 0.374, 0.8459], ["O", 0.0169, 0.7647, 0.8463], ["O", 0.1607, 0.8166, 0.6721], ["O", 0.9394, 0.2697, 0.7734], ["Hf", 0.6591, 0.6458, 0.9406], ["N", 0.6181, 0.2893, 0.9511], ["Hf", 0.3458, 0.1619, 0.8753], ["Hf", 0.0817, 0.9012, 0.9328], ["O", 0.3921, 0.0716, 0.7207], ["O", 0.7865, 0.9617, 0.7759], ["O", 0.6367, 0.4861, 0.7913], ["O", 0.2579, 0.9359, 0.7735], ["O", 0.4772, 0.6228, 0.7301], ["Hf", 0.8007, 0.5224, 0.7565], ["N", 0.5323, 0.0182, 0.6737], ["O", 0.0105, 0.6175, 0.7777], ["O", 0.2917, 0.1617, 0.6701], ["O", 0.4331, 0.9173, 0.8474], ["N", 0.3937, 0.5851, 0.8411], ["Hf", 0.3284, 0.5211, 0.6969], ["O", 0.5834, 0.6997, 0.7883], ["O", 0.831, 0.6716, 0.9595], ["N", 0.7966, 0.4913, 0.8539], ["O", 0.682, 0.8231, 0.6694], ["O", 0.0805, 0.5713, 0.8617], ["Hf", 0.9895, 0.5895, 0.8251], ["Hf", 0.7787, 0.849, 0.8163], ["Hf", 0.2379, 0.551, 0.875], ["O", 0.0403, 0.7208, 0.9063], ["Hf", 0.9537, 0.3328, 0.702], ["O", 0.8323, 0.6577, 0.6714], ["Hf", 0.3154, 0.3925, 0.9313], ["Hf", 0.9795, 0.3225, 0.9365], ["O", 0.1502, 0.3058, 0.959], ["Hf", 0.4106, 0.041, 0.8074], ["Hf", 0.589, 0.1974, 0.7071]]}, "structure_after_r2scan": {"lattice_angstrom": [[9.567, 5.524, 0.0], [-9.567, 5.524, 0.0], [0.0, 0.0, 44.541]], "sites_fractional": [["Ga", 0.0052, 0.5049, 0.63], ["Ga", 0.1706, 0.8382, 0.6297], ["Ga", 0.0003, 0.0046, 0.6273], ["Ga", 0.1723, 0.3392, 0.6296], ["Ga", 0.3378, 0.6757, 0.6325], ["Ga", 0.3345, 0.1713, 0.6296], ["Ga", 0.5049, 0.5064, 0.6326], ["Ga", 0.6688, 0.8334, 0.6283], ["Ga", 0.5126, 0.0123, 0.6311], ["Ga", 0.6698, 0.3386, 0.6321], ["Ga", 0.8368, 0.6694, 0.6295], ["Ga", 0.8402, 0.175, 0.6279], ["N", 0.1707, 0.6715, 0.6157], ["N", 0.3394, 0.0057, 0.6165], ["N", 0.1689, 0.1722, 0.6144], ["N", 0.3392, 0.5077, 0.617], ["N", 0.5038, 0.8395, 0.6159], ["N", 0.5029, 0.3393, 0.617], ["N", 0.6699, 0.6674, 0.6154], ["N", 0.8334, 0.0038, 0.6144], ["N", 0.6741, 0.1772, 0.615], ["N", 0.8367, 0.5027, 0.6161], ["N", 0.0033, 0.8375, 0.6156], ["N", 0.0077, 0.3406, 0.6152], ["Ga", 0.1676, 0.667, 0.572], ["Ga", 0.3345, 0.0008, 0.5722], ["Ga", 0.1674, 0.168, 0.5711], ["Ga", 0.3347, 0.5017, 0.5726], ["Ga", 0.4997, 0.834, 0.5722], ["Ga", 0.5009, 0.3348, 0.5726], ["Ga", 0.6666, 0.666, 0.5717], ["Ga", 0.8328, 0.0003, 0.571], ["Ga", 0.667, 0.1681, 0.5717], ["Ga", 0.8333, 0.4995, 0.5722], ["Ga", 0.0005, 0.8334, 0.5716], ["Ga", 0.0014, 0.3346, 0.5715], ["N", 0.0, 0.5, 0.5572], ["N", 0.1667, 0.8333, 0.5572], ["N", 0.0, 0.0, 0.5572], ["N", 0.1667, 0.3333, 0.5572], ["N", 0.3333, 0.6667, 0.5572], ["N", 0.3333, 0.1667, 0.5572], ["N", 0.5, 0.5, 0.5572], ["N", 0.6667, 0.8333, 0.5572], ["N", 0.5, 0.0, 0.5572], ["N", 0.6667, 0.3333, 0.5572], ["N", 0.8333, 0.6667, 0.5572], ["N", 0.8333, 0.1667, 0.5572], ["Ga", 0.0, 0.5, 0.5133], ["Ga", 0.1667, 0.8333, 0.5133], ["Ga", 0.0, 0.0, 0.5133], ["Ga", 0.1667, 0.3333, 0.5133], ["Ga", 0.3333, 0.6667, 0.5133], ["Ga", 0.3333, 0.1667, 0.5133], ["Ga", 0.5, 0.5, 0.5133], ["Ga", 0.6667, 0.8333, 0.5133], ["Ga", 0.5, 0.0, 0.5133], ["Ga", 0.6667, 0.3333, 0.5133], ["Ga", 0.8333, 0.6667, 0.5133], ["Ga", 0.8333, 0.1667, 0.5133], ["N", 0.1667, 0.6667, 0.4989], ["N", 0.3333, 1.0, 0.4989], ["N", 0.1667, 0.1667, 0.4989], ["N", 0.3333, 0.5, 0.4989], ["N", 0.5, 0.8333, 0.4989], ["N", 0.5, 0.3333, 0.4989], ["N", 0.6667, 0.6667, 0.4989], ["N", 0.8333, 1.0, 0.4989], ["N", 0.6667, 0.1667, 0.4989], ["N", 0.8333, 0.5, 0.4989], ["N", 0.0, 0.8333, 0.4989], ["N", 1.0, 0.3333, 0.4989], ["Ga", 0.1667, 0.6667, 0.455], ["Ga", 0.3333, 1.0, 0.455], ["Ga", 0.1667, 0.1667, 0.455], ["Ga", 0.3333, 0.5, 0.455], ["Ga", 0.5, 0.8333, 0.455], ["Ga", 0.5, 0.3333, 0.455], ["Ga", 0.6667, 0.6667, 0.455], ["Ga", 0.8333, 1.0, 0.455], ["Ga", 0.6667, 0.1667, 0.455], ["Ga", 0.8333, 0.5, 0.455], ["Ga", 0.0, 0.8333, 0.455], ["Ga", 1.0, 0.3333, 0.455], ["N", 0.0, 0.5, 0.4406], ["N", 0.1667, 0.8333, 0.4406], ["N", 0.0, 0.0, 0.4406], ["N", 0.1667, 0.3333, 0.4406], ["N", 0.3333, 0.6667, 0.4406], ["N", 0.3333, 0.1667, 0.4406], ["N", 0.5, 0.5, 0.4406], ["N", 0.6667, 0.8333, 0.4406], ["N", 0.5, 0.0, 0.4406], ["N", 0.6667, 0.3333, 0.4406], ["N", 0.8333, 0.6667, 0.4406], ["N", 0.8333, 0.1667, 0.4406], ["Ga", 0.0, 0.5, 0.3967], ["Ga", 0.1667, 0.8333, 0.3967], ["Ga", 0.0, 0.0, 0.3967], ["Ga", 0.1667, 0.3333, 0.3967], ["Ga", 0.3333, 0.6667, 0.3967], ["Ga", 0.3333, 0.1667, 0.3967], ["Ga", 0.5, 0.5, 0.3967], ["Ga", 0.6667, 0.8333, 0.3967], ["Ga", 0.5, 0.0, 0.3967], ["Ga", 0.6667, 0.3333, 0.3967], ["Ga", 0.8333, 0.6667, 0.3967], ["Ga", 0.8333, 0.1667, 0.3967], ["N", 0.1667, 0.6667, 0.3823], ["N", 0.3333, 1.0, 0.3823], ["N", 0.1667, 0.1667, 0.3823], ["N", 0.3333, 0.5, 0.3823], ["N", 0.5, 0.8333, 0.3823], ["N", 0.5, 0.3333, 0.3823], ["N", 0.6667, 0.6667, 0.3823], ["N", 0.8333, 1.0, 0.3823], ["N", 0.6667, 0.1667, 0.3823], ["N", 0.8333, 0.5, 0.3823], ["N", 0.0, 0.8333, 0.3823], ["N", 1.0, 0.3333, 0.3823], ["H", 0.3333, 1.0, 0.3594], ["H", 0.1667, 0.1667, 0.3594], ["H", 0.3333, 0.5, 0.3594], ["H", 0.5, 0.8333, 0.3594], ["H", 0.6667, 0.6667, 0.3594], ["H", 0.6667, 0.1667, 0.3594], ["H", 0.8333, 0.5, 0.3594], ["H", 0.0, 0.8333, 0.3594], ["H", 1.0, 0.3333, 0.3594], ["Ga", 0.9945, 0.4962, 0.9999], ["Ga", 0.1654, 0.829, 0.0026], ["Ga", 0.9969, 0.9974, 0.0004], ["Ga", 0.1628, 0.3286, 0.0011], ["Ga", 0.3308, 0.664, 1.0], ["Ga", 0.3228, 0.1549, 0.001], ["Ga", 0.4939, 0.4937, 0.0002], ["Ga", 0.6651, 0.8303, 0.9988], ["Ga", 0.4972, 0.9935, 0.9988], ["Ga", 0.6587, 0.327, 0.9941], ["Ga", 0.833, 0.6629, 0.0008], ["Ga", 0.8306, 0.1605, 0.0005], ["N", 0.164, 0.6616, 0.0151], ["N", 0.334, 0.994, 0.0152], ["N", 0.1619, 0.1625, 0.0151], ["N", 0.3282, 0.4972, 0.0146], ["N", 0.4988, 0.83, 0.0138], ["N", 0.4936, 0.3247, 0.0131], ["N", 0.6636, 0.6633, 0.0143], ["N", 0.8302, 0.995, 0.0146], ["N", 0.6634, 0.163, 0.0122], ["N", 0.8245, 0.4911, 0.0134], ["N", 0.9994, 0.8322, 0.0149], ["N", 0.9958, 0.3284, 0.0145], ["Ga", 0.1664, 0.6655, 0.0586], ["Ga", 0.3342, 0.9994, 0.0587], ["Ga", 0.1661, 0.1662, 0.0587], ["Ga", 0.3329, 0.5, 0.0583], ["Ga", 0.5002, 0.8333, 0.0579], ["Ga", 0.5002, 0.3323, 0.0573], ["Ga", 0.6663, 0.6667, 0.058], ["Ga", 0.8327, 0.9992, 0.0583], ["Ga", 0.666, 0.167, 0.057], ["Ga", 0.8312, 0.4979, 0.0574], ["Ga", 0.9996, 0.8333, 0.0586], ["Ga", 0.9995, 0.3329, 0.0582], ["N", 0.0, 0.5, 0.0727], ["N", 0.1667, 0.8333, 0.0727], ["N", 0.0, 0.0, 0.0727], ["N", 0.1667, 0.3333, 0.0727], ["N", 0.3333, 0.6667, 0.0727], ["N", 0.3333, 0.1667, 0.0727], ["N", 0.5, 0.5, 0.0727], ["N", 0.6667, 0.8333, 0.0727], ["N", 0.5, 0.0, 0.0727], ["N", 0.6667, 0.3333, 0.0727], ["N", 0.8333, 0.6667, 0.0727], ["N", 0.8333, 0.1667, 0.0727], ["Ga", 0.0, 0.5, 0.1166], ["Ga", 0.1667, 0.8333, 0.1166], ["Ga", 0.0, 0.0, 0.1166], ["Ga", 0.1667, 0.3333, 0.1166], ["Ga", 0.3333, 0.6667, 0.1166], ["Ga", 0.3333, 0.1667, 0.1166], ["Ga", 0.5, 0.5, 0.1166], ["Ga", 0.6667, 0.8333, 0.1166], ["Ga", 0.5, 0.0, 0.1166], ["Ga", 0.6667, 0.3333, 0.1166], ["Ga", 0.8333, 0.6667, 0.1166], ["Ga", 0.8333, 0.1667, 0.1166], ["N", 0.1667, 0.6667, 0.131], ["N", 0.3333, 1.0, 0.131], ["N", 0.1667, 0.1667, 0.131], ["N", 0.3333, 0.5, 0.131], ["N", 0.5, 0.8333, 0.131], ["N", 0.5, 0.3333, 0.131], ["N", 0.6667, 0.6667, 0.131], ["N", 0.8333, 1.0, 0.131], ["N", 0.6667, 0.1667, 0.131], ["N", 0.8333, 0.5, 0.131], ["N", 0.0, 0.8333, 0.131], ["N", 1.0, 0.3333, 0.131], ["Ga", 0.1667, 0.6667, 0.1749], ["Ga", 0.3333, 1.0, 0.1749], ["Ga", 0.1667, 0.1667, 0.1749], ["Ga", 0.3333, 0.5, 0.1749], ["Ga", 0.5, 0.8333, 0.1749], ["Ga", 0.5, 0.3333, 0.1749], ["Ga", 0.6667, 0.6667, 0.1749], ["Ga", 0.8333, 1.0, 0.1749], ["Ga", 0.6667, 0.1667, 0.1749], ["Ga", 0.8333, 0.5, 0.1749], ["Ga", 0.0, 0.8333, 0.1749], ["Ga", 1.0, 0.3333, 0.1749], ["N", 0.0, 0.5, 0.1893], ["N", 0.1667, 0.8333, 0.1893], ["N", 0.0, 0.0, 0.1893], ["N", 0.1667, 0.3333, 0.1893], ["N", 0.3333, 0.6667, 0.1893], ["N", 0.3333, 0.1667, 0.1893], ["N", 0.5, 0.5, 0.1893], ["N", 0.6667, 0.8333, 0.1893], ["N", 0.5, 0.0, 0.1893], ["N", 0.6667, 0.3333, 0.1893], ["N", 0.8333, 0.6667, 0.1893], ["N", 0.8333, 0.1667, 0.1893], ["Ga", 0.0, 0.5, 0.2332], ["Ga", 0.1667, 0.8333, 0.2332], ["Ga", 0.0, 0.0, 0.2332], ["Ga", 0.1667, 0.3333, 0.2332], ["Ga", 0.3333, 0.6667, 0.2332], ["Ga", 0.3333, 0.1667, 0.2332], ["Ga", 0.5, 0.5, 0.2332], ["Ga", 0.6667, 0.8333, 0.2332], ["Ga", 0.5, 0.0, 0.2332], ["Ga", 0.6667, 0.3333, 0.2332], ["Ga", 0.8333, 0.6667, 0.2332], ["Ga", 0.8333, 0.1667, 0.2332], ["N", 0.1667, 0.6667, 0.2476], ["N", 0.3333, 1.0, 0.2476], ["N", 0.1667, 0.1667, 0.2476], ["N", 0.3333, 0.5, 0.2476], ["N", 0.5, 0.8333, 0.2476], ["N", 0.5, 0.3333, 0.2476], ["N", 0.6667, 0.6667, 0.2476], ["N", 0.8333, 1.0, 0.2476], ["N", 0.6667, 0.1667, 0.2476], ["N", 0.8333, 0.5, 0.2476], ["N", 0.0, 0.8333, 0.2476], ["N", 1.0, 0.3333, 0.2476], ["H", 0.3333, 1.0, 0.2705], ["H", 0.1667, 0.1667, 0.2705], ["H", 0.3333, 0.5, 0.2705], ["H", 0.5, 0.8333, 0.2705], ["H", 0.6667, 0.6667, 0.2705], ["H", 0.6667, 0.1667, 0.2705], ["H", 0.8333, 0.5, 0.2705], ["H", 0.0, 0.8333, 0.2705], ["H", 1.0, 0.3333, 0.2705], ["O", 0.8543, 0.1838, 0.6695], ["Hf", 0.5095, 0.5354, 0.7662], ["O", 0.6366, 0.5233, 0.7339], ["O", 0.1805, 0.3444, 0.6726], ["O", 0.2984, 0.0366, 0.8422], ["N", 0.2403, 0.7713, 0.8176], ["O", 0.0124, 0.1878, 0.7189], ["Hf", 0.4404, 0.1258, 0.9358], ["N", 0.7321, 0.7227, 0.8511], ["Hf", 0.3553, 0.8644, 0.6952], ["N", 0.8928, 0.7263, 0.7285], ["N", 0.668, 0.8378, 0.9553], ["Hf", 0.8351, 0.9918, 0.9304], ["O", 0.6761, 0.3118, 0.7511], ["N", 0.0035, 0.4936, 0.9582], ["N", 0.2536, 0.0002, 0.9017], ["O", 0.8295, 0.4305, 0.7982], ["Hf", 0.4962, 0.8295, 0.9282], ["O", 0.2949, 0.2979, 0.7284], ["Hf", 0.7071, 0.368, 0.9099], ["Ta", 0.1478, 0.1528, 0.6922], ["O", 0.1263, 0.3762, 0.8434], ["O", 0.3095, 0.414, 0.7851], ["Hf", 0.4439, 0.7794, 0.8191], ["O", 0.5362, 0.6817, 0.9072], ["Hf", 0.553, 0.5877, 0.8701], ["O", 0.1524, 0.809, 0.9608], ["O", 0.159, 0.4551, 0.7249], ["Ta", 0.6697, 0.3998, 0.8255], ["O", 0.8594, 0.3326, 0.9052], ["N", 0.6235, 0.2052, 0.8239], ["Hf", 0.1544, 0.6585, 0.9349], ["O", 0.7525, 0.8717, 0.7246], ["O", 0.1201, 0.0118, 0.7215], ["O", 0.9448, 0.0157, 0.841], ["O", 0.574, 0.0258, 0.7794], ["O", 0.5298, 0.9058, 0.7205], ["O", 0.8985, 0.8102, 0.7875], ["O", 0.5126, 0.5373, 0.6745], ["O", 0.4824, 0.9803, 0.9552], ["Ta", 0.2249, 0.7641, 0.7723], ["Hf", 0.7504, 0.2236, 0.7794], ["Hf", 0.007, 0.6759, 0.6992], ["O", 0.847, 0.1905, 0.8515], ["O", 0.6605, 0.3363, 0.6735], ["O", 0.8517, 0.1501, 0.9584], ["Hf", 0.8738, 0.7072, 0.8768], ["N", 0.319, 0.755, 0.8982], ["Hf", 0.2303, 0.844, 0.8666], ["O", 0.6891, 0.5521, 0.9022], ["O", 0.2048, 0.2056, 0.8536], ["O", 0.1927, 0.7588, 0.7266], ["O", 0.1669, 0.4762, 0.9151], ["O", 0.4085, 0.2147, 0.7888], ["Hf", 0.122, 0.2983, 0.7567], ["Hf", 0.934, 0.924, 0.7514], ["O", 0.7622, 0.1774, 0.7211], ["O", 0.3759, 0.2693, 0.9174], ["Hf", 0.6432, 0.0786, 0.8629], ["Hf", 0.3061, 0.386, 0.8301], ["O", 0.0052, 0.5027, 0.6718], ["Hf", 0.7057, 0.0019, 0.6917], ["O", 0.3334, 0.6883, 0.9578], ["O", 0.9116, 0.4863, 0.7236], ["O", 0.8929, 0.8584, 0.9091], ["N", 0.5528, 0.1916, 0.8901], ["O", 0.0027, 0.0294, 0.6683], ["N", 0.4866, 0.5062, 0.9584], ["Hf", 0.2932, 0.1327, 0.7511], ["O", 0.6651, 0.9833, 0.9028], ["Hf", 0.7046, 0.6837, 0.7013], ["O", 0.9891, 0.9937, 0.9583], ["Ta", 0.0079, 0.1839, 0.8601], ["O", 0.3398, 0.4378, 0.8848], ["N", 0.3422, 0.689, 0.6755], ["O", 0.1065, 0.1146, 0.7706], ["O", 0.2762, 0.0874, 0.9616], ["N", 0.3857, 0.7436, 0.7736], ["O", 0.9898, 0.1632, 0.9026], ["Hf", 0.5963, 0.8668, 0.758], ["O", 0.648, 0.9243, 0.8315], ["O", 0.4955, 0.3917, 0.846], ["O", 0.0285, 0.7827, 0.8466], ["O", 0.1718, 0.827, 0.6716], ["O", 0.9535, 0.2883, 0.7736], ["Hf", 0.6646, 0.6527, 0.9404], ["N", 0.6235, 0.2981, 0.9514], ["Hf", 0.3532, 0.1777, 0.8758], ["Hf", 0.0911, 0.9127, 0.9329], ["O", 0.407, 0.0933, 0.7208], ["O", 0.7995, 0.9799, 0.7761], ["O", 0.6481, 0.5029, 0.7913], ["O", 0.2761, 0.956, 0.7722], ["O", 0.4896, 0.6361, 0.7297], ["Hf", 0.812, 0.5373, 0.7563], ["N", 0.5427, 0.0277, 0.6735], ["O", 0.0258, 0.635, 0.7779], ["O", 0.2999, 0.172, 0.6701], ["O", 0.446, 0.9326, 0.8494], ["N", 0.4046, 0.6022, 0.8412], ["Hf", 0.3399, 0.5289, 0.697], ["O", 0.5978, 0.718, 0.7887], ["O", 0.8328, 0.6749, 0.9599], ["N", 0.8126, 0.5077, 0.8537], ["O", 0.6903, 0.8338, 0.6698], ["O", 0.1037, 0.5989, 0.8598], ["Hf", 0.0013, 0.61, 0.8245], ["Hf", 0.7904, 0.8656, 0.8163], ["Hf", 0.2497, 0.5655, 0.8754], ["O", 0.0478, 0.7316, 0.9067], ["Hf", 0.9636, 0.3454, 0.7023], ["O", 0.8418, 0.6681, 0.6714], ["Hf", 0.3226, 0.4056, 0.931], ["Hf", 0.9853, 0.3295, 0.936], ["O", 0.1589, 0.3175, 0.959], ["Hf", 0.4198, 0.0562, 0.8077], ["Hf", 0.6015, 0.2122, 0.7072]]}, "definitions": "The barrier for holes is the channel's valence edge less the insulator's, and that for electrons is the insulator's conduction edge less the channel's. By our own rule, the glass's valence edge passes over one filled level for every 20 anions, which in oxides usually puts it 0.2 to 0.7 eV under the highest, and with nitrogen can put it further. Its conduction edge passes over up to as many empty levels that are spread over fewer than ten atoms.", "run_times": ["r²SCAN and HSE06 on the channel's crystal (4 atoms): 11 s on 16 vCPUs (Intel Xeon).", "melt, quench and vibrations of the glass with PET-MAD, 6 runs (100 atoms): 793 to 1,960 s each on 4 vCPUs (AMD EPYC, Intel Xeon).", "r²SCAN relaxation of the glass in the DFT code, 6 runs (100 atoms): 188 to 767 s each on 16 vCPUs (AMD EPYC).", "levels of the glass in the DFT code, once with HSE06 and twice with dielectric-dependent PBE0, 6 runs (100 atoms): 461 to 611 s each on 16 vCPUs (AMD EPYC, Intel Xeon).", "melt and quench of the insulator on the channel with PET-MAD, 10 runs (285 atoms): 1,382 to 2,655 s each on 16 vCPUs (AMD EPYC).", "r²SCAN relaxation of the stack in the DFT code, 10 runs (375 atoms): 460 to 937 s each on 16 vCPUs (AMD EPYC, Intel Xeon)."]}